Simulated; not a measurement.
{"formula": "Y3Cu2Ga4", "space_group": "C2/m", "property": "Bader charges", "method": {"name": "r²SCAN, with Bader's analysis of the density", "program": "our DFT code", "known_error": "In our tests on over 100 crystals, our DFT code's and VASP's mean charges of an element differed by 0.01 e in the median, and by about 0.3 e at most, in perchlorates, where our DFT code's match a calculation with all the electrons."}, "notes": ["Sites are numbered by element in the order of the structure's list, and are given only where an element's atoms differ by 0.05 e or more.", "A Bader charge is not an oxidation state: in a salt it's usually smaller, and in an alloy it also counts how the atoms share the space.", "Our own script averages the atoms' charges, and gives any maximum of the density on a bond between two like atoms of a non-metal or metalloid to those atoms.", "Electrons between the atoms, as in an electride, count as an atom's unless the density has a maximum there."], "values": {"mean_charges_e": {"Y": 1.65, "Cu": -0.83, "Ga": -0.82}, "charges_of_unlike_sites_e": {"Ga1": -0.86, "Ga2": -0.79}, "mean_basin_volumes_Å3": {"Y": 15.9, "Cu": 19.5, "Ga": 22.2}}, "structure": {"cell": {"a": 10.444, "b": 4.317, "c": 8.306, "beta": 110.29}, "sites": [["Y", "2a", 0, 0, 0], ["Y", "4i", 0.3298, 0, 0.3443], ["Cu", "4i", 0.3983, 0, 0.7277], ["Ga", "4i", 0.0407, 0, 0.3701], ["Ga", "4i", 0.2711, 0, 0.927]], "relaxed_in": "r²SCAN", "starting_structure": "a calculated one from the Alexandria database"}, "ground_state": {"method": "r²SCAN", "program": "our DFT code", "energy_above_hull_meV_per_atom": 1, "magnetic_order": "none"}, "run_times": {"this_property": ["Our DFT code, r²SCAN single point with Bader charges (9 atoms, 576 k-points): 18 s on 16 vCPUs (AMD EPYC)."]}}